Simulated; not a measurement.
{"formula": "KNaCuBr4", "space_group": "P2_1/m", "property": "magnetic ground state among collinear orders", "method": {"name": "r²SCAN+U+rVV10 (U = 3 eV on Cu)", "program": "dft", "known_error": "It can choose the wrong order, or give one to a crystal that really has none, and on three antiferromagnets of divalent Cu in our tests, r²SCAN with a U made the strongest coupling 1.3 to 1.9 times the measured one. Its competing phases and elements may have used any of our builds. Put on one zero, their energies agreed within 0.13 meV per atom in nine of ten, but about one magnetic run in fifty ended in another state."}, "notes": ["The moments are spins alone, and a site's is that within a sphere whose radius is about 0.4 of its atom's shortest bond.", "A label such as Br2 counts that element's sites, in the structure's order.", "In our tests on five chlorides and bromides, the gap in r²SCAN with a U was up to 1.5 eV too narrow."], "caution": "Some of these results are doubtful; see the notes after them.", "structure": {"cell": {"a": 7.084, "b": 6.737, "c": 8.74, "beta": 107.13}, "sites": [["K", "2e", 0.2426, 0.25, 0.4386], ["Na", "2e", 0.2437, 0.25, 0.933], ["Cu", "2e", 0.7222, 0.25, 0.8208], ["Br", "2e", 0.9122, 0.25, 0.6297], ["Br", "2e", 0.9363, 0.25, 0.0898], ["Br", "4f", 0.486, 0.5053, 0.7684]], "relaxed_in": "r²SCAN+U+rVV10 (U = 3 eV on Cu)", "starting_structure": "a calculated one from the Alexandria database"}, "values": {"magnetic_order": "antiferromagnetic", "kind_of_order_is_decided_in_this_method": true, "net_moment_μB_per_formula_unit": 0.0, "site_moments_μB": {"Cu": [0.43, -0.43], "Br2": [0.03, -0.03], "Br3": [0.1, -0.1]}, "list_of_orders": [{"order": "the ground state's order (spins opposed in half of the Cu–Cu pairs at 5.45 Å, half at 6.10 Å, half at 6.52 Å and none at 7.02 Å)", "energy_meV_per_magnetic_atom": -30}, {"order": "spins opposed in half of the Cu–Cu pairs at 5.45 Å, half at 6.10 Å, half at 6.52 Å and all at 7.02 Å", "energy_meV_per_magnetic_atom": -30}, {"order": "parallel spins", "energy_meV_per_magnetic_atom": 0}, {"order": "spins opposed in none of the Cu–Cu pairs at 5.45 Å, none at 6.10 Å, all at 6.52 Å and none at 7.02 Å", "energy_meV_per_magnetic_atom": 0.2}, {"order": "spins opposed in all of the Cu–Cu pairs at 5.45 Å, none at 6.10 Å, none at 6.52 Å and all at 7.02 Å", "energy_meV_per_magnetic_atom": 0.7}]}, "ground_state": {"method": "r²SCAN+U+rVV10", "program": "dft", "energy_above_hull_meV_per_atom": 58}, "notes_on_the_results": {"notes": ["By their coarse meshes of k-points, the list's energies can be several meV off.", "Spins are opposed in half of the Cu–Cu pairs at 5.42 Å and in half at 6.07 Å.", "This is the lowest state found from 11 collinear starts. The list's distances and energies, per Cu, are from rougher runs with fewer k-points, on the structure relaxed from parallel spins. With the two compared states relaxed and with the full k-points, this state lies 38 meV per Cu below parallel spins. The list leaves out further states, from +0.8 up.", "The electrons with a U may settle in several states, and this is the lowest that a search found in this cell."]}}